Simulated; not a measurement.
{"material": "monolayer ZrSe₂ on NbC(100)", "family": "contacts to monolayer semiconductors", "design": {"channel": "ZrSe2", "contact": "NbC", "face": null}, "system": "monolayer ZrSe₂ on NbC(100)", "channel": "ZrSe₂", "contact": "NbC", "contact_structure": "rock salt", "contact_face": "(100)", "method": "One unstrained sheet on a slab of the contact, relaxed in r²SCAN+rVV10 by our DFT code, with 0.1 eV of Gaussian smearing, from a structure that the learned potential PET-MAD had chosen and relaxed. The free sheet's HSE06 band edges, with spin–orbit shifts from r²SCAN in VASP, are placed by the electrostatic potential at the sheet's innermost atoms. The values are the cells' weighted mean.", "check_against_measurements": {"summary": "Against published spectra of 18 monolayers on clean conductors (such as those of Bruix et al.), hole barriers were 0.20 eV off (root mean square, and 0.64 at worst), and the change from one channel to another 0.13 eV off, while three monolayer transistors' electron barriers (Xing et al. and Liu et al.) were 0.16 to 0.63 eV under the calculated ones. The change from one contact to another is much less sure: in those spectra it was 0.23 eV off, no better than predicting no change (0.20), and in devices, mostly of thicker flakes that were calculated as one sheet, it was 0.34 eV off against 0.42, a gain that rests on one laboratory's series, with only 5 of 14 large calculated changes measured at half their size or more. One more measured contact gave no result, as its relaxation didn't settle. A later comparison, with one spectrum each of MoSSe, WSSe, PtTe₂, phosphorene, arsenene and PbI₂ (such as that of Sakano et al.), was worse: their hole barriers were 0.38 eV off (0.73 for phosphorene), and a change of channel 0.41 eV, against 0.73 for predicting none. Beyond those, only the dichalcogenides of Mo and W, PtSe₂, InSe and GaSe were compared. The other properties, the metallic compounds and most of the other contacts weren't.", "properties": {"electron barrier": {"bar": "missed, with an error of 0.23 eV in a change of contact in spectra, against 0.20 for predicting no change, though it met the bar in devices and, over all the spectra, for a change of channel", "least_change_taken_as_resolved": "0.45 eV"}, "hole barrier": {"bar": "missed, with an error of 0.23 eV in a change of contact in spectra, against 0.20 for predicting no change, though it met the bar in devices and, over all the spectra, for a change of channel", "least_change_taken_as_resolved": "0.45 eV"}}, "failed": {"a barrier's change between two contacts, against spectra": "an error in a change of 0.23 eV, against a bar of 0.40 and 0.20 for predicting no change, though it beat that against devices"}}, "limits": "This is an ideal, clean and static contact to an undoped sheet, unlike a metal that is evaporated straight onto one. The free sheet's edges are moved rigidly, which leaves out the contact's screening of the gap and the mixing of their states. Barriers read from transistors can be far lower. Only pure Fe, Co and Ni have spin, and no charge density wave is looked for, though a contact's free top layer can relax into one. The sheet can shift one thin slab's work function by up to about 0.3 eV.", "caution": "Some of these results are doubtful; see the notes after them.", "definitions": "The electron barrier is the sheet's conduction edge less the Fermi level, and the hole barrier the Fermi level less its valence edge. The spacing is between the two facing planes of atoms. The work of separation parts the two without letting either relax.", "free_sheet": {"structure": "1T", "lattice_A": [3.792, 3.792], "ionisation_energy_eV": 6.015, "electron_affinity_eV": 4.972}, "values": {"electron_barrier_eV": 0.222, "hole_barrier_eV": 0.82, "work_function_of_slab_underside_eV": 3.764, "vacuum_level_change_on_adding_sheet_eV": 1.258, "rigid_work_of_separation_J_per_m2": 0.915, "spacing_between_outer_planes_A": 2.849}, "cells": [{"contact_thickness": "4 planes", "contact_strains": [0.038, -0.0012], "area_A2": 62.27, "weight": 0.5, "values": {"electron_barrier_eV": 0.218, "hole_barrier_eV": 0.824, "work_function_of_slab_underside_eV": 3.748, "vacuum_level_change_on_adding_sheet_eV": 1.269, "rigid_work_of_separation_J_per_m2": 0.918, "spacing_between_outer_planes_A": 2.854}, "largest_force_eV_per_A": 0.011, "structure_from_learned_potential": {"cell_A": [[0.0, 6.568, 0.0], [-9.481, -3.284, 0.0], [0.0, 0.0, 26.798]], "symbols": ["Zr", "Se", "Se", "Zr", "Se", "Se", "Zr", "Se", "Se", "Zr", "Se", "Se", "Zr", "Se", "Se", "Nb", "Nb", "Nb", "Nb", "Nb", "Nb", "C", "C", "C", "C", "C", "C", "Nb", "Nb", "Nb", "Nb", "Nb", "Nb", "C", "C", "C", "C", "C", "C", "Nb", "Nb", "Nb", "Nb", "Nb", "Nb", "C", "C", "C", "C", "C", "C", "Nb", "Nb", "Nb", "Nb", "Nb", "Nb", "C", "C", "C", "C", "C", "C"], "positions_A": [[-16.442, -1.09, 18.241], [-16.452, 1.101, 19.798], [-14.58, 0.02, 16.637], [-12.65, -1.084, 18.218], [-12.65, 1.092, 19.793], [-10.72, 0.02, 16.637], [-14.55, 2.195, 18.259], [-14.536, 4.399, 19.793], [-12.65, 3.285, 16.612], [-8.86, -1.09, 18.241], [-8.847, 1.102, 19.797], [-6.914, 0.011, 16.616], [-10.754, 2.195, 18.259], [-10.762, 4.398, 19.793], [-8.905, 3.295, 16.617], [0.03, 0.004, 13.633], [-3.162, 0.002, 13.641], [-6.352, 0.003, 13.633], [-0.034, 3.286, 13.605], [-3.16, 3.282, 13.592], [-6.287, 3.287, 13.605], [-7.899, -1.644, 13.769], [-1.58, 1.638, 13.771], [-4.744, 1.638, 13.772], [-7.904, 1.64, 13.768], [-1.581, 4.927, 13.764], [-4.741, 4.927, 13.765], [-7.901, 1.642, 11.478], [-1.58, 4.926, 11.478], [-4.74, 4.926, 11.478], [-7.901, -1.642, 11.478], [-1.58, 1.642, 11.478], [-4.74, 1.642, 11.478], [-6.32, 3.284, 11.545], [0.0, 0.0, 11.545], [-3.16, 0.0, 11.545], [-6.32, 0.0, 11.545], [0.0, 3.284, 11.545], [-3.16, 3.284, 11.545], [-6.32, 0.0, 9.332], [0.0, 3.284, 9.332], [-3.16, 3.284, 9.332], [-6.32, 3.284, 9.332], [0.0, 0.0, 9.332], [-3.16, 0.0, 9.332], [-4.74, 1.642, 9.238], [-7.901, 1.642, 9.238], [-1.58, 4.926, 9.238], [-4.74, -1.642, 9.238], [-7.901, -1.642, 9.238], [-1.58, 1.642, 9.238], [-4.74, -1.642, 7.194], [-7.901, -1.642, 7.194], [-1.58, 1.642, 7.194], [-4.74, 1.642, 7.194], [-7.901, 1.642, 7.194], [-1.58, 4.926, 7.194], [-3.16, 0.0, 7.0], [-6.32, 0.0, 7.0], [0.0, 3.284, 7.0], [-3.16, 3.284, 7.0], [-6.32, 3.284, 7.0], [0.0, 0.0, 7.0]]}, "structure_after_dft": {"cell_A": [[0.0, 6.568, 0.0], [-9.481, -3.284, 0.0], [0.0, 0.0, 26.798]], "symbols": ["Zr", "Se", "Se", "Zr", "Se", "Se", "Zr", "Se", "Se", "Zr", "Se", "Se", "Zr", "Se", "Se", "Nb", "Nb", "Nb", "Nb", "Nb", "Nb", "C", "C", "C", "C", "C", "C", "Nb", "Nb", "Nb", "Nb", "Nb", "Nb", "C", "C", "C", "C", "C", "C", "Nb", "Nb", "Nb", "Nb", "Nb", "Nb", "C", "C", "C", "C", "C", "C", "Nb", "Nb", "Nb", "Nb", "Nb", "Nb", "C", "C", "C", "C", "C", "C"], "positions_A": [[-16.443, -1.104, 18.156], [-16.45, 1.074, 19.715], [-14.589, 0.011, 16.543], [-12.647, -1.095, 18.106], [-12.647, 1.056, 19.712], [-10.709, 0.011, 16.543], [-14.543, 2.181, 18.191], [-14.53, 4.383, 19.696], [-12.647, 3.256, 16.538], [-8.853, -1.104, 18.155], [-8.845, 1.075, 19.714], [-6.91, -0.012, 16.543], [-10.753, 2.182, 18.19], [-10.764, 4.383, 19.697], [-8.904, 3.273, 16.543], [0.026, 0.002, 13.665], [-3.161, 0.0, 13.67], [-6.347, 0.003, 13.664], [-0.031, 3.286, 13.641], [-3.16, 3.283, 13.62], [-6.29, 3.285, 13.642], [-7.901, -1.642, 13.728], [-1.581, 1.636, 13.726], [-4.739, 1.636, 13.726], [-7.9, 1.643, 13.728], [-1.582, 4.934, 13.722], [-4.739, 4.933, 13.722], [-7.901, 1.642, 11.489], [-1.58, 4.926, 11.489], [-4.74, 4.926, 11.489], [-7.901, -1.642, 11.489], [-1.58, 1.642, 11.489], [-4.74, 1.642, 11.489], [-6.32, 3.284, 11.579], [0.0, 0.0, 11.579], [-3.16, 0.0, 11.579], [-6.32, 0.0, 11.579], [0.0, 3.284, 11.579], [-3.16, 3.284, 11.579], [-6.32, 0.0, 9.371], [0.0, 3.284, 9.371], [-3.16, 3.284, 9.371], [-6.32, 3.284, 9.371], [0.0, 0.0, 9.371], [-3.16, 0.0, 9.371], [-4.74, 1.642, 9.251], [-7.901, 1.642, 9.251], [-1.58, 4.926, 9.251], [-4.74, -1.642, 9.251], [-7.901, -1.642, 9.251], [-1.58, 1.642, 9.251], [-4.74, -1.642, 7.222], [-7.901, -1.642, 7.222], [-1.58, 1.642, 7.222], [-4.74, 1.642, 7.222], [-7.901, 1.642, 7.222], [-1.58, 4.926, 7.222], [-3.16, 0.0, 7.069], [-6.32, 0.0, 7.069], [0.0, 3.284, 7.069], [-3.16, 3.284, 7.069], [-6.32, 3.284, 7.069], [0.0, 0.0, 7.069]]}}, {"contact_thickness": "5 planes", "contact_strains": [0.038, -0.0012], "area_A2": 62.27, "weight": 0.5, "values": {"electron_barrier_eV": 0.226, "hole_barrier_eV": 0.817, "work_function_of_slab_underside_eV": 3.781, "vacuum_level_change_on_adding_sheet_eV": 1.248, "rigid_work_of_separation_J_per_m2": 0.912, "spacing_between_outer_planes_A": 2.843}, "largest_force_eV_per_A": 0.008, "structure_from_learned_potential": {"cell_A": [[0.0, 6.568, 0.0], [-9.481, -3.284, 0.0], [0.0, 0.0, 29.033]], "symbols": ["Zr", "Se", "Se", "Zr", "Se", "Se", "Zr", "Se", "Se", "Zr", "Se", "Se", "Zr", "Se", "Se", "Nb", "Nb", "Nb", "Nb", "Nb", "Nb", "C", "C", "C", "C", "C", "C", "Nb", "Nb", "Nb", "Nb", "Nb", "Nb", "C", "C", "C", "C", "C", "C", "Nb", "Nb", "Nb", "Nb", "Nb", "Nb", "C", "C", "C", "C", "C", "C", "Nb", "Nb", "Nb", "Nb", "Nb", "Nb", "C", "C", "C", "C", "C", "C", "Nb", "Nb", "Nb", "Nb", "Nb", "Nb", "C", "C", "C", "C", "C", "C"], "positions_A": [[-16.445, -1.091, 20.476], [-16.455, 1.1, 22.033], [-14.584, 0.02, 18.872], [-12.653, -1.084, 20.451], [-12.652, 1.09, 22.028], [-10.721, 0.02, 18.871], [-14.552, 2.194, 20.495], [-14.538, 4.398, 22.027], [-12.652, 3.283, 18.847], [-8.862, -1.091, 20.476], [-8.849, 1.1, 22.032], [-6.916, 0.01, 18.852], [-10.756, 2.194, 20.495], [-10.765, 4.398, 22.027], [-8.908, 3.294, 18.852], [0.028, 0.002, 15.875], [-3.162, 0.0, 15.883], [-6.351, 0.002, 15.875], [-0.034, 3.285, 15.846], [-3.161, 3.281, 15.834], [-6.289, 3.285, 15.846], [-7.9, -1.644, 16.011], [-1.58, 1.637, 16.014], [-4.745, 1.637, 16.014], [-7.905, 1.64, 16.01], [-1.582, 4.927, 16.007], [-4.742, 4.927, 16.007], [-7.901, 1.642, 13.734], [-1.58, 4.926, 13.734], [-4.74, 4.926, 13.734], [-7.901, -1.642, 13.734], [-1.58, 1.642, 13.734], [-4.74, 1.642, 13.734], [-6.32, 3.284, 13.774], [0.0, 0.0, 13.774], [-3.16, 0.0, 13.774], [-6.32, 0.0, 13.774], [0.0, 3.284, 13.774], [-3.16, 3.284, 13.774], [-6.32, 0.0, 11.515], [0.0, 3.284, 11.515], [-3.16, 3.284, 11.515], [-6.32, 3.284, 11.515], [0.0, 0.0, 11.515], [-3.16, 0.0, 11.515], [-4.74, 1.642, 11.514], [-7.901, 1.642, 11.514], [-1.58, 4.926, 11.514], [-4.74, -1.642, 11.514], [-7.901, -1.642, 11.514], [-1.58, 1.642, 11.514], [-4.74, -1.642, 9.314], [-7.901, -1.642, 9.314], [-1.58, 1.642, 9.314], [-4.74, 1.642, 9.314], [-7.901, 1.642, 9.314], [-1.58, 4.926, 9.314], [-3.16, 0.0, 9.251], [-6.32, 0.0, 9.251], [0.0, 3.284, 9.251], [-3.16, 3.284, 9.251], [-6.32, 3.284, 9.251], [0.0, 0.0, 9.251], [-3.16, 3.284, 7.197], [-6.32, 3.284, 7.197], [0.0, 0.0, 7.197], [-3.16, 0.0, 7.197], [-6.32, 0.0, 7.197], [0.0, 3.284, 7.197], [-1.58, 4.926, 7.0], [-4.74, -1.642, 7.0], [-7.901, -1.642, 7.0], [-1.58, 1.642, 7.0], [-4.74, 1.642, 7.0], [-7.901, 1.642, 7.0]]}, "structure_after_dft": {"cell_A": [[0.0, 6.568, 0.0], [-9.481, -3.284, 0.0], [0.0, 0.0, 29.033]], "symbols": ["Zr", "Se", "Se", "Zr", "Se", "Se", "Zr", "Se", "Se", "Zr", "Se", "Se", "Zr", "Se", "Se", "Nb", "Nb", "Nb", "Nb", "Nb", "Nb", "C", "C", "C", "C", "C", "C", "Nb", "Nb", "Nb", "Nb", "Nb", "Nb", "C", "C", "C", "C", "C", "C", "Nb", "Nb", "Nb", "Nb", "Nb", "Nb", "C", "C", "C", "C", "C", "C", "Nb", "Nb", "Nb", "Nb", "Nb", "Nb", "C", "C", "C", "C", "C", "C", "Nb", "Nb", "Nb", "Nb", "Nb", "Nb", "C", "C", "C", "C", "C", "C"], "positions_A": [[-16.444, -1.106, 20.393], [-16.452, 1.077, 21.954], [-14.596, 0.012, 18.78], [-12.65, -1.098, 20.34], [-12.65, 1.056, 21.947], [-10.709, 0.012, 18.781], [-14.548, 2.18, 20.429], [-14.53, 4.385, 21.935], [-12.65, 3.255, 18.781], [-8.857, -1.105, 20.392], [-8.846, 1.077, 21.953], [-6.91, -0.012, 18.785], [-10.755, 2.18, 20.429], [-10.767, 4.385, 21.935], [-8.911, 3.272, 18.785], [0.028, 0.003, 15.913], [-3.16, -0.002, 15.919], [-6.349, 0.003, 15.913], [-0.033, 3.286, 15.889], [-3.16, 3.282, 15.866], [-6.288, 3.285, 15.89], [-7.901, -1.643, 15.984], [-1.582, 1.636, 15.981], [-4.739, 1.636, 15.981], [-7.901, 1.642, 15.984], [-1.582, 4.933, 15.978], [-4.739, 4.933, 15.978], [-7.901, 1.642, 13.765], [-1.58, 4.926, 13.765], [-4.74, 4.926, 13.765], [-7.901, -1.642, 13.765], [-1.58, 1.642, 13.765], [-4.74, 1.642, 13.765], [-6.32, 3.284, 13.78], [0.0, 0.0, 13.78], [-3.16, 0.0, 13.78], [-6.32, 0.0, 13.78], [0.0, 3.284, 13.78], [-3.16, 3.284, 13.78], [-6.32, 0.0, 11.545], [0.0, 3.284, 11.545], [-3.16, 3.284, 11.545], [-6.32, 3.284, 11.545], [0.0, 0.0, 11.545], [-3.16, 0.0, 11.545], [-4.74, 1.642, 11.544], [-7.901, 1.642, 11.544], [-1.58, 4.926, 11.544], [-4.74, -1.642, 11.544], [-7.901, -1.642, 11.544], [-1.58, 1.642, 11.544], [-4.74, -1.642, 9.339], [-7.901, -1.642, 9.339], [-1.58, 1.642, 9.339], [-4.74, 1.642, 9.339], [-7.901, 1.642, 9.339], [-1.58, 4.926, 9.339], [-3.16, 0.0, 9.3], [-6.32, 0.0, 9.3], [0.0, 3.284, 9.3], [-3.16, 3.284, 9.3], [-6.32, 3.284, 9.3], [0.0, 0.0, 9.3], [-3.16, 3.284, 7.228], [-6.32, 3.284, 7.228], [0.0, 0.0, 7.228], [-3.16, 0.0, 7.228], [-6.32, 0.0, 7.228], [0.0, 3.284, 7.228], [-1.58, 4.926, 7.072], [-4.74, -1.642, 7.072], [-7.901, -1.642, 7.072], [-1.58, 1.642, 7.072], [-4.74, 1.642, 7.072], [-7.901, 1.642, 7.072]]}}], "notes_on_the_results": {"known_limit": "For monolayer ZrSe₂ on NbC(100), the barriers depend on where in the sheet its HSE06 edges are lined up. If r²SCAN+rVV10's potential is read at the face that is away from the contact, in place of the innermost atoms, the electron barrier is about 0.18 eV lower, and the hole barrier as much higher, which is 18% of the sheet's gap. Which reading is the better is untested here, so that is an uncertainty, and not a correction. Both come from the same runs of our DFT code, and differ because the contact doesn't shift the potential evenly through the sheet.", "notes": ["in the slab's own method the sheet's conduction edge lies at +0.05 eV from the Fermi level, so with 0.1 eV of smearing electrons enter that band and hold the Fermi level there; the electron barrier uses HSE06's edge with its spin–orbit shift, which lies at +0.18 eV from that one", "some of the sheet's atoms lie about a bond's length from the contact's, so mixed states may lie in its gap"]}, "run_times": ["starting structure from the learned potential PET-MAD, 2 runs (63 to 75 atoms): 53 to 59 s each on 16 vCPUs (AMD EPYC).", "r²SCAN+rVV10 relaxation in our DFT code, 2 runs (63 to 75 atoms): 280 to 298 s each on 16 vCPUs (AMD EPYC, Intel Xeon).", "r²SCAN+rVV10 single point in our DFT code (63 atoms): 332 s on 16 vCPUs (Intel Xeon).", "r²SCAN+rVV10 single points on the whole and its two parts in our DFT code, 2 runs (63 to 75 atoms): 136 to 210 s each on 16 vCPUs (AMD EPYC, Intel Xeon).", "r²SCAN+rVV10 single point in our DFT code (75 atoms): 137 s on 60 vCPUs (AMD EPYC)."]}